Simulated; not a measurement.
{"step": "CCHCHC(C)CHC* → CCHCHCCHC* + C*", "face": "Ir(111)", "about": "Part of a network of reactions for the thermal atomic layer deposition of Ir on itself. The slab was cut from the crystal at rev-vdW-DF2's lattice (a = 3.859 Å), and is 11.1 Å thick, with its lowest 67% of atoms held. In rev-vdW-DF2's tests of this slab with Cl, CO and an adatom, a finer k-mesh than the energies' moved an energy of adsorption by up to 0.02 eV (1.0%), a wider cell (where the site was the same) by 0.05 eV (2.3%), and more held layers by 0.06 eV (2.9%), where the percentages are of those energies' mean size.", "method": "Plane-wave PAW DFT in our DFT code. rev-vdW-DF2 made the structures and vibrations, from starts that learned potentials proposed, and r²SCAN+rVV10, optB88-vdW and RPBE are single points on those structures. optB88-vdW is close kin to rev-vdW-DF2, so their agreement shows little, and RPBE has no dispersion, so it binds large fragments too weakly. A star marks what is adsorbed. Each fragment is alone in its cell on a clean face, where a film that grows is crowded and rough. Energies are electronic, with no zero-point energy unless they say so. The slab is Ir96, with its lowest 64 atoms held, in a cell of 1.03 nm² by 27.5 Å, with a dipole correction. Its k-mesh is 2×2 shifted for structures and 3×3 shifted for energies, which are extrapolated from a Gaussian smearing of 0.2 eV. Each energy had a search for lower electronic states. rev-vdW-DF2's also tested for a magnet, and the other methods have spin only where it found one. Wavenumbers are with the slab held still, so by the reduced mass the stretch of a bond to one of its atoms is too low, by up to about half where that atom is much the lighter. Reactants and products are each at their lowest found, and apart, from runs that aren't among those timed here. Atoms count as bonded within 1.22 times the sum of their covalent radii plus 0.1 Å, and hollows of different stacking aren't told apart.", "search": "The learned potential PET-MAD began 18 scans and 40 guesses with the bonds half made, and refined the lowest, which it also tried at 24 other places. Another learned potential climbed from 32 copies of the lowest tops. DFT tried 2 of the lowest paths, and a lower one may exist. Moves between sites and conformers are taken to be faster than the step. One calculator jumped between all these structures, which is the likely cause of any warning on its trajectory's energy.", "known_errors": ["Against 15 barriers of small molecules on Ru, Rh, Ir and NiAl, derived from measurements (three are those of functionals that match molecular beams, one of them RPBE), the mean absolute error was 0.41 eV (46% of the mean size) in rev-vdW-DF2, 0.50 (55%) in r²SCAN+rVV10, 0.35 (39%) in optB88-vdW and 0.16 (18%) in RPBE. On average rev-vdW-DF2 put the 7 from the gas 0.56 eV (77%) too low, the 5 splittings on the surface 0.29 eV (31%) too low and the 3 recombinations 0.28 eV (22%) too high. In rev-vdW-DF2, 29 differences between them of over 0.2 eV (0.87 on average) were 58% off, and 86% had the right sign. So rev-vdW-DF2 missed our pass mark (0.2 eV and 25%, with differences under 50% off and 85% right in sign). RPBE met it. Trends between faces are barely tested. No measured case had a halogen, a precursor or a large ligand, or was on Mo or a silicide.", "A random 162 steps were searched again on PET-MAD alone, about three times as hard and from another seed. In rev-vdW-DF2 its top was over 0.1 eV lower (about 14% of a typical barrier) in 24, and that much higher in 11. Only 10 of the lower ones were converged saddles that lead to the products, and those were at most 0.5 eV lower.", "As a test of the program alone, VASP made r²SCAN+rVV10 single points on the same structures for 1099 steps of smaller fragments without spin. Its barriers differed from our DFT code's by a mean 0.004 eV (0.6% of their mean size), and by at most 0.03."], "outcome": "The top is a saddle that was converged on DFT's forces, with a negative curvature along its mode. DFT relaxations from its two sides gave the structures before and after it. Those could stop at 0.05 eV/Å, so either may be a shelf and no true minimum. The saddle's mode hardly changes the reacting C–C distance, so it's mainly another motion, such as a turn, a slide or an approach to the slab.", "top_above_the_reactants_eV": {"rev-vdW-DF2": 1.46, "r²SCAN+rVV10": 1.42, "optB88-vdW": 1.51, "RPBE": 1.61, "range": "0.19 eV, 13% of their mean size (0.09 eV without RPBE)"}, "reaction_energy_eV": {"rev-vdW-DF2": 0.07, "r²SCAN+rVV10": -0.01, "optB88-vdW": 0.04, "RPBE": 0.05, "range": "0.08 eV, of values near zero (0.08 eV without RPBE)", "signs": "too near zero to tell"}, "rates": {"about": "By transition-state theory, at kT/h over the highest in free energy of the top and the two sides, with no tunnelling, diffusion or count of equivalent paths. Where two fragments meet, a constant is per site, and is to be multiplied by both coverages. The adsorbate's atoms vibrate harmonically on a rigid slab, with imaginary modes and those under 50 cm⁻¹ raised to that, which understates the entropy of what is loosely bound.", "°C": [200, 300, 400], "forward": {"rev-vdW-DF2_zero_point_change_to_the_top_eV": -0.06, "rev-vdW-DF2_prefactor_over_the_top_at_300_°C_per_s": "5.5e+12", "log10_rate_constant_per_s": {"rev-vdW-DF2": [-2.2, 0.4, 2.3], "r²SCAN+rVV10": [-1.8, 0.8, 2.6], "optB88-vdW": [-2.7, 0.1, 2.0], "RPBE": [-3.8, -0.9, 1.2], "range": [2.0, 1.7, 1.4], "range_without_RPBE": [0.9, 0.7, 0.6]}}, "backward": {"rev-vdW-DF2_zero_point_change_to_the_top_eV": -0.02, "rev-vdW-DF2_prefactor_over_the_top_at_300_°C_per_s": "3.1e+12", "log10_rate_constant_per_s": {"rev-vdW-DF2": [-2.1, 0.5, 2.3], "r²SCAN+rVV10": [-2.6, 0.1, 1.9], "optB88-vdW": [-2.8, -0.1, 1.7], "RPBE": [-3.9, -1.1, 1.0], "range": [1.8, 1.6, 1.3], "range_without_RPBE": [0.7, 0.6, 0.6]}}}, "in_rev-vdW-DF2": {"apart": {"CCHCHC(C)CHC*": "C to 3 Ir (×3); C to 1 Ir (×2)", "C*": "C to 3 Ir", "CCHCHCCHC*": "C to 3 Ir (×2); C to 1 Ir (×2)"}, "along_the_path": {"before": {"eV_against_the_top_on_the_structures_mesh": -1.43, "parting_C6–C7_Å": 1.46, "bonded": "C to 3 Ir (×3); C to 1 Ir (×2)"}, "top": {"eV_against_the_top_on_the_structures_mesh": 0.0, "parting_C6–C7_Å": 2.71, "bonded": "C to 3 Ir (×3); C to 1 Ir (×3)"}, "after": {"eV_against_the_top_on_the_structures_mesh": -0.21, "parting_C6–C7_Å": 2.77, "bonded": "C to 3 Ir (×3); C to 1 Ir (×3); C to 2 Ir"}}, "at_the_top": {"bonds_to_the_slab_Å": {"C1–Ir(s)": [1.98, 2.04, 2.05], "C2–Ir(s)": [2.48], "C6–Ir(s)": [2.07], "C7–Ir(s)": [1.88, 1.95, 2.05], "C8–Ir(s)": [2.18], "C10–Ir(s)": [2.03, 2.03, 2.06]}, "own_bonds_Å": {"C1–C2": 1.43, "C2–C4": 1.44, "C4–C6": 1.42, "C6–C8": 1.46, "C8–C10": 1.46}, "bader_charge_e": -1.18, "bader_charges_e": {"C1": -0.38, "C2": -0.01, "C4": -0.02, "C6": -0.15, "C7": -0.41, "C8": -0.06, "C10": -0.36}, "work_function_eV": {"clean": 5.75, "with_it": 4.84}, "d_band_centre_of_the_bonded_atoms_when_clean_eV": -2.13, "largest_move_of_a_slab_atom_Å": 0.21, "wavenumbers_cm-1": "120i 206 269 345 373 411 445 457 495 513 531 548 561 624 667 732 745 830 850 1004 1073 1098 1141 1165 1268 1317 1382 3037 3060 3091", "structure_Å": "C1 0.00 0.00 1.32; C2 -0.97 0.07 2.37; H3 -1.16 -0.77 3.04; C4 -1.50 1.37 2.62; H5 -2.16 1.55 3.48; C6 -0.94 2.43 1.86; C7 1.68 2.48 1.19; C8 -0.97 3.87 2.09; H9 -1.62 4.29 2.86; C10 -0.08 4.74 1.32; Ir(s) -1.44 -0.72 0.06; Ir(s) 1.39 -0.76 0.12; Ir(s) 0.05 1.72 0.20; Ir(s) 2.89 1.61 0.05; Ir(s) 1.44 4.10 0.14; Ir(s) -1.48 4.05 -0.02; Ir(s) -0.02 6.41 0.18"}}, "run_times": ["a search for a fragment's poses with the learned potential PET-MAD (106 atoms): 721 s on 16 vCPUs (AMD EPYC).", "a search for a step's saddles with the learned potential PET-MAD (106 atoms): 1,237 s on 16 vCPUs (AMD EPYC).", "rev-vdW-DF2 search for a saddle and its ends in our DFT code, with the learned potential PET-MAD choosing the steps, 2 runs (106 atoms): 874 to 940 s each on 16 vCPUs (AMD EPYC).", "rev-vdW-DF2 relaxation of a slab in our DFT code (96 atoms): 58 s on 16 vCPUs (AMD EPYC).", "rev-vdW-DF2 single point on a slab in our DFT code, with a search for lower electronic states, 3 runs (96 to 106 atoms): 30 to 652 s each on 16 vCPUs (AMD EPYC).", "r²SCAN+rVV10 single point on a slab in our DFT code, with a search for lower electronic states, 2 runs (96 to 106 atoms): 206 to 276 s each on 16 vCPUs (AMD EPYC).", "optB88-vdW single point on a slab in our DFT code, with a search for lower electronic states, 2 runs (96 to 106 atoms): 52 to 109 s each on 16 vCPUs (AMD EPYC).", "RPBE single point on a slab in our DFT code, with a search for lower electronic states, 2 runs (96 to 106 atoms): 39 to 85 s each on 16 vCPUs (AMD EPYC).", "searches for saddles and their ends with a learned potential, and not DFT (106 atoms): 22 s on one shared H100.", "rev-vdW-DF2 force constants of an adsorbate by finite differences in our DFT code, 2 runs (106 atoms): 949 to 1,088 s each on 16 vCPUs (AMD EPYC)."]}